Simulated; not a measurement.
{"formula": "ScZn4", "space_group": "I4/mmm", "property": "electric field gradients and quadrupole couplings", "method": {"name": "r²SCAN", "program": "dft", "known_error": "In our tests on 74 crystals, 83 quadrupole couplings of various elements lay typically 10% from the measured ones, and within 25% four times in five, though small ones can be far off."}, "notes": ["The gradients are for atoms at rest. Vzz is the tensor's principal value of largest size. A coupling is the size of eQVzz/h, for the isotope's tabulated quadrupole moment Q (Stone, IAEA, INDC(NDS)-0833, 2021). A site's number counts its element's sites in the structure's order."], "caution": "Some of these results are doubtful; see the notes after them.", "structure": {"cell": {"a": 3.829, "c": 11.162}, "sites": [["Sc", "2a", 0, 0, 0], ["Zn", "4d", 0, 0.5, 0.25], ["Zn", "4e", 0, 0, 0.3942]], "relaxed_in": "r²SCAN", "starting_structure": "a calculated one from the Alexandria database"}, "values": {"sites": {"Sc": {"Vzz_1e21_V_per_m2": 2.58, "asymmetry": 0.0, "Vzz_axis": "along c", "isotope": "45Sc", "quadrupole_coupling_size_MHz": 13.7, "highest_NQR_line_MHz": 2.94}, "Zn1": {"Vzz_1e21_V_per_m2": -2.33, "asymmetry": 0.0, "isotope": "67Zn", "quadrupole_coupling_size_MHz": 6.88, "highest_NQR_line_MHz": 2.07}, "Zn2": {"Vzz_1e21_V_per_m2": -2.57, "asymmetry": 0.0, "isotope": "67Zn", "quadrupole_coupling_size_MHz": 7.59, "highest_NQR_line_MHz": 2.28}}}, "ground_state": {"method": "r²SCAN", "program": "dft", "energy_above_hull_meV_per_atom": 69, "magnetic_order": "none"}, "notes_on_the_results": {"notes": ["At Zn1 and Zn2, a coarser mesh of k-points may change the gradient by up to a quarter, or by 0.04 × 10²¹ V/m² where it is small."]}, "run_times": {"this_property": ["r²SCAN single point with electric field gradients, 2 runs (5 atoms): 13 s (2,304 k-points) and 19 s (4,500 k-points) on 4 vCPUs (AMD EPYC)."]}}